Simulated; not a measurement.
{"formula": "Cs2LaCu3F12", "space_group": "R-3m", "property": "electric field gradients and quadrupole couplings", "method": {"name": "r²SCAN", "program": "dft", "known_error": "These runs use the DFT code's usual PAW data, as the ground state did."}, "notes": ["The gradients are for atoms at rest. Vzz is the tensor's principal value of largest size. A coupling is the size of eQVzz/h, for the isotope's tabulated quadrupole moment Q (Stone, IAEA, INDC(NDS)-0833, 2021). A site's number counts its element's sites in the structure's order.", "The gradients are those of the magnetic state, whose order, uneven filling of the orbitals or slight distortion can give a site a gradient or an asymmetry that the structure's symmetry forbids. Where it makes a site's atoms differ, the largest is given. An NQR line leaves out the hyperfine field of that order, which would split it.", "The remaining notes are on the crystal's structure and ground state.", "Without a U, r²SCAN can turn an insulating oxide or halide with moments into a metal.", "r²SCAN can give a metal moments that are too large, or that the real one lacks, and can choose the wrong order."], "caution": "Some of these results are doubtful; see the notes after them.", "structure": {"cell": {"a": 7.664, "c": 16.67}, "sites": [["Cs", "6c", 0, 0, 0.3922], ["La", "3a", 0, 0, 0], ["Cu", "9d", 0.5, 0, 0.5], ["F", "18h", 0.1206, 0.8794, 0.152], ["F", "18h", 0.1701, 0.8299, 0.9466]], "relaxed_in": "r²SCAN", "starting_structure": "a calculated one from the Alexandria database"}, "values": {"sites": {"Cs": {"Vzz_1e21_V_per_m2": -0.23, "asymmetry": 0.0, "isotope": "133Cs", "quadrupole_coupling_size_MHz": 0.019, "highest_NQR_line_MHz": 0.004}, "La": {"Vzz_1e21_V_per_m2": 21.3, "asymmetry": 0.0, "isotope": "139La", "quadrupole_coupling_size_MHz": 106, "highest_NQR_line_MHz": 22.7}, "Cu": {"Vzz_1e21_V_per_m2": 15.6, "asymmetry": 0.05, "Vzz_axis": "towards a neighbouring F", "isotope": "63Cu", "quadrupole_coupling_size_MHz": 83.1, "highest_NQR_line_MHz": 41.6}, "F1": {"Vzz_1e21_V_per_m2": 11.5, "asymmetry": 0.07}, "F2": {"Vzz_1e21_V_per_m2": 9.22, "asymmetry": 0.33}}}, "ground_state": {"method": "r²SCAN", "program": "dft", "energy_above_hull_meV_per_atom": 36, "magnetic_order": "ferromagnetic", "kind_of_order_is_decided_in_this_method": false}, "notes_on_the_results": {"notes": ["Among the atoms of Cu, Vzz lies along 3 different directions.", "By Löwdin's projections in the DFT code, Cu's d orbitals hold 9.02 electrons, and dxy + dx²−y² − (dxz + dyz)/2 − dz² is +0.43, with z along the axis of Vzz. These counts move charge from anions to cations, so they compare only between sites with like neighbours, and to about 0.03 electron. A positive imbalance makes Vzz more positive, but uneven p orbitals, which aren't counted, often outweigh it.", "At Cs, La, F1 and F2, a coarser mesh of k-points may change the gradient by up to a quarter, or by 0.04 × 10²¹ V/m² where it is small.", "The remaining notes are on the crystal's structure and ground state.", "The magnetic order is undecided, since the lowest states are too close to rank with confidence."]}, "run_times": {"this_property": ["r²SCAN single point with electric field gradients (18 atoms, 9×9×9 k-mesh, spin-polarised): 34 s on 16 vCPUs (Intel Xeon).", "r²SCAN single point with electric field gradients on a coarser k-mesh as a check (18 atoms, 7×7×7 k-mesh, spin-polarised): 1.8 min on 4 vCPUs (Intel Xeon).", "r²SCAN single point (18 atoms, 400 k-points, spin-polarised): 46 s on 16 vCPUs (Intel Xeon).", "Together these used 28 vCPU-minutes."]}}